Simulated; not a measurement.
{"formula": "TiIrSi", "space_group": "Pnma", "property": "electric field gradients and quadrupole couplings", "method": {"name": "r²SCAN", "program": "dft", "known_error": "These runs use's own PAW data, which differ from the ground state's."}, "notes": ["The gradients are for atoms at rest. Vzz is the tensor's principal value of largest size. A coupling is the size of eQVzz/h, for the isotope's tabulated quadrupole moment Q (Stone, IAEA, INDC(NDS)-0833, 2021).", "Spin–orbit coupling is left out, which can move the gradients at and beside Ir. In our tests it moved some heavy elements' by next to nothing, and Bi's in Bi₂Se₃ by over half."], "caution": "Some of these results are doubtful; see the notes after them.", "structure": {"cell": {"a": 6.259, "b": 3.85, "c": 7.199}, "sites": [["Ti", "4c", 0.0229, 0.25, 0.18], ["Ir", "4c", 0.156, 0.25, 0.5621], ["Si", "4c", 0.2726, 0.25, 0.8764]], "relaxed_in": "r²SCAN", "starting_structure": "a calculated one from the Materials Project"}, "values": {"sites": {"Ti": {"Vzz_1e21_V_per_m2": -1.79, "asymmetry": 0.4, "isotope": "49Ti", "quadrupole_coupling_size_MHz": 10.7, "highest_NQR_line_MHz": 2.26}, "Ir": {"Vzz_1e21_V_per_m2": -8.02, "asymmetry": 0.48, "Vzz_axis": "at 27° to its shortest bond (to Si)", "isotope": "191Ir", "quadrupole_coupling_size_MHz": 158, "highest_NQR_line_MHz": 82.1}, "Si": {"Vzz_1e21_V_per_m2": 1.46, "asymmetry": 0.28}}}, "ground_state": {"method": "r²SCAN", "program": "dft", "energy_above_hull_meV_per_atom": 0, "magnetic_order": "none"}, "notes_on_the_results": {"notes": ["By Löwdin's projections in the DFT code, Ir's d orbitals hold 8.07 electrons, and dxy + dx²−y² − (dxz + dyz)/2 − dz² is +0.03, with z along the axis of Vzz. These counts move charge from anions to cations, so they compare only between sites with like neighbours, and to about 0.03 electron. A positive imbalance makes Vzz more positive, but uneven p orbitals, which aren't counted, often outweigh it.", "The gradient at Ir is less sure than the known error says.", "At Ti and Si, a coarser mesh of k-points may change the gradient by up to a quarter, or by 0.04 × 10²¹ V/m² where it is small."]}, "run_times": {"this_property": ["r²SCAN single point with electric field gradients (12 atoms, 1,092 k-points): 1.8 min on 4 vCPUs (Intel Xeon).", "r²SCAN single point with electric field gradients on a coarser k-mesh as a check (12 atoms, 540 k-points): 59 s on 4 vCPUs (Intel Xeon).", "r²SCAN single point (12 atoms, 540 k-points): 10 s on 16 vCPUs (Intel Xeon).", "Together these used 14 vCPU-minutes."]}}